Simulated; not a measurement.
{"fragment": "CH3CH2OH", "formula": "C2H6O", "covered_by": "hfac*, 2 in the cell, or 1.3 a nm²", "abbreviations": {"hfac": "hexafluoroacetylacetonate, C5HO2F6"}, "face": "Rh(111)", "about": "Part of a network of reactions for the thermal atomic layer deposition of Rh on itself. The slab was cut from the crystal at rev-vdW-DF2's lattice (a = 3.811 Å), and is 6.6 Å thick, with its lowest 50% of atoms held. In rev-vdW-DF2's tests of this slab with Cl, CO and an adatom, a finer k-mesh than the energies' moved an energy of adsorption by up to 0.01 eV (0.6%), a wider cell (where the site was the same) by 0.04 eV (2.1%), and more held layers by 0.06 eV (3.0%), where the percentages are of those energies' mean size. The clean slab has no moment in rev-vdW-DF2, but r²SCAN+rVV10 has a magnetic state that is 3 meV an atom lower, which isn't used.", "method": "Plane-wave PAW DFT in our DFT code. rev-vdW-DF2 made the structures and vibrations, from starts that learned potentials proposed, and r²SCAN+rVV10, optB88-vdW and RPBE are single points on those structures. optB88-vdW is close kin to rev-vdW-DF2, so their agreement shows little. RPBE has no dispersion, so it binds large fragments too weakly, to the slab and to each other. A star marks what is adsorbed. Energies are electronic, with no zero-point energy unless they say so. PET-MAD ran with D3 dispersion. The slab is Rh100, with its lowest 50 atoms held, in a cell of 1.57 nm² by 25 Å, with a dipole correction. Its k-mesh is 2×2 shifted for structures and 3×3 for energies, which are extrapolated from a Gaussian smearing of 0.2 eV. Each energy had a search for lower electronic states. rev-vdW-DF2's also tested for a magnet, and the other methods have spin only where it found one. In a bond or a structure the slab's atoms are marked (s) and the layer's (l), and z is from the slab's highest atom under the layer alone. Atoms count as bonded within 1.22 times the sum of their covalent radii plus 0.1 Å, and hollows of different stacking aren't told apart. Wavenumbers are with the slab held still, so by the reduced mass the stretch of a bond to one of its atoms is too low, by up to about half where that atom is much the lighter. The layer is held still too, so the stretch of a heavy atom's bond to one of its light atoms can be several times too low. The layer's copies are spectators, and whatever the equation names is added to them. Every structure has that same count, which stay whole on the slab but are arranged anew, and its energy is taken against the layer alone, as its own search arranged it, which needn't be the lowest way. What is added can squeeze the spectators into the rest of a small cell, which can cost more than on a wide face at this coverage. Only a metal atom that is added, bare or in a complex, may bond to spectators, and not if one of its ligands is their like. Any other bond to one counts as another species, and so as another step. Whether such a layer would form, or last at a process's temperature, isn't tested here.", "the_layer_alone_in_rev-vdW-DF2": {"copies_by_their_bonds": {"C to 1 Rh (×3); O to 1 Rh; O to 2 Rh": 2}}, "known_errors": ["Against 9 binding energies of H, O and small molecules on Ru, Rh and Ir, derived from measurements, the mean absolute error was 0.33 eV (29% of the mean size) in rev-vdW-DF2, 0.49 (43%) in r²SCAN+rVV10, 0.33 (29%) in optB88-vdW and 0.29 (25%) in RPBE. In rev-vdW-DF2, all of them were too strong. RPBE's error is mostly that of NH₃ and two alkanes, which it binds too weakly or not at all. In rev-vdW-DF2, 7 differences between them of over 0.2 eV (0.61 on average) were 25% off, and 100% had the right sign. So rev-vdW-DF2 missed our pass mark (0.2 eV and 25%, with differences under 50% off and 85% right in sign). Trends between faces are barely tested. No measured case had a halogen, a precursor or a large ligand, or was on Mo or a compound.", "That check is of clean faces. Among spectators only two values were checked, water's binding among O on Ru and CO's barrier to burning among O on Rh (with 0.44 of a layer, against the measured 0.5), and the mean absolute error was 0.18 eV (20% of the mean size) in rev-vdW-DF2, 0.33 (37%) in r²SCAN+rVV10, 0.18 (21%) in optB88-vdW and 0.27 (30%) in RPBE. These are too few for a pass.", "A lower arrangement may exist. A fragment that is no step's reactant has seldom had such a start.", "Of 161 random states and tops on covered faces, a search twice as long from another seed found one lower by over 0.1 eV for 29 (18%), by 1.12 eV at most, and only a higher one for 25. It found one for 1 of the 2 that had none.", "In 14 random cases with no spin in the narrower cells, VASP's r²SCAN+rVV10 gave the saddles' heights over their two ends within 0.008 eV of this program's on average (1.0% of their mean size), and 0.04 eV at worst."], "search": "The learned potential PET-MAD relaxed 73 starts, and then 32 changes to the lowest. Another learned potential relaxed the lowest again. DFT relaxed 4 of the proposed structures.", "reaction": "CH3CH2OH(g) → CH3CH2OH*", "its_energy_eV": {"covered": {"rev-vdW-DF2": -1.22, "r²SCAN+rVV10": -1.44, "optB88-vdW": -1.33, "RPBE": -0.18, "range": "1.26 eV, 121% of their mean size (0.22 eV without RPBE)", "signs": "agree"}, "clean": {"rev-vdW-DF2": -0.75, "r²SCAN+rVV10": -0.95, "optB88-vdW": -0.81, "RPBE": 0.05}}, "rise_from_the_clean_face_eV": {"rev-vdW-DF2": -0.47, "r²SCAN+rVV10": -0.49, "optB88-vdW": -0.52, "RPBE": -0.23, "range": "0.29 eV, 68% of their mean size (0.05 eV without RPBE)", "signs": "agree"}, "in_rev-vdW-DF2": {"bonded": "O to 1 Rh", "bonded_on_the_clean_face": "O to 1 Rh", "bonds_to_the_slab_Å": {"O8–Rh(s)": [2.15]}, "own_bonds_Å": {"C1–H2": 1.1, "C1–H3": 1.11, "C1–H4": 1.1, "C1–C5": 1.51, "C5–H6": 1.1, "C5–H7": 1.1, "C5–O8": 1.46, "O8–H9": 1.0}, "bader_charge_e": 0.13, "bader_charges_e": {"C1": 0.02, "H2": 0.02, "H3": -0.0, "H4": 0.03, "C5": 0.45, "H6": 0.03, "H7": 0.03, "O8": -1.06, "H9": 0.61}, "work_function_eV": {"the_layer_alone": 5.93, "with_it": 5.49}, "wavenumbers_cm-1": "67 77 112 121 185 257 353 417 702 776 839 1005 1061 1097 1243 1313 1342 1356 1410 1424 1437 2856 2937 2980 2992 3044 3200", "to_the_nearest_spectators_Å": ["H9–O(l) 1.77", "C5–F(l) 3.19"], "structure_Å": "C1 0.00 0.00 3.20; H2 -0.12 0.97 3.70; H3 -0.57 0.03 2.25; H4 -0.46 -0.78 3.83; C5 1.45 -0.35 2.95; H6 1.55 -1.36 2.54; H7 2.05 -0.29 3.87; O8 2.10 0.50 1.96; H9 2.20 1.46 2.24; Rh(s) 1.82 0.43 -0.16; O(l) 2.81 3.07 1.84; F(l) 4.23 -1.90 2.97"}, "notes": ["Some of the clean face's values are from a cell of another width."], "run_times": ["a search for a fragment's layers with the learned potential PET-MAD (184 atoms): 4,902 s on 16 vCPUs (AMD EPYC).", "anneals by molecular dynamics, and relaxations with a learned potential, and not DFT (128 atoms): 99 s on one shared H100.", "relaxations with a learned potential, and not DFT, 2 runs (128 to 137 atoms): 2 s each on one shared H100.", "rev-vdW-DF2 relaxation of a slab in our DFT code, 8 runs (128 to 137 atoms): 282 to 578 s each on 16 vCPUs (AMD EPYC, Intel Xeon).", "rev-vdW-DF2 single point on a slab in our DFT code, with a search for lower electronic states, 4 runs (128 to 137 atoms): 104 to 3,187 s each on 16 vCPUs (AMD EPYC, Intel Xeon).", "a search for a fragment's poses with the learned potential PET-MAD (109 atoms): 846 s on 16 vCPUs (AMD EPYC).", "a search for a fragment's poses among spectators with the learned potential PET-MAD (137 atoms): 1,011 s on 16 vCPUs (Intel Xeon).", "r²SCAN+rVV10 single point on a slab in our DFT code, with a search for lower electronic states, 2 runs (128 to 137 atoms): 468 to 762 s each on 16 vCPUs (AMD EPYC, Intel Xeon).", "optB88-vdW single point on a slab in our DFT code, with a search for lower electronic states, 2 runs (128 to 137 atoms): 156 to 548 s each on 16 vCPUs (AMD EPYC, Intel Xeon).", "RPBE single point on a slab in our DFT code, with a search for lower electronic states, 2 runs (128 to 137 atoms): 91 to 193 s each on 16 vCPUs (AMD EPYC, Intel Xeon).", "rev-vdW-DF2 force constants of an adsorbate by finite differences in our DFT code, 2 runs (137 atoms): 924 to 1,220 s each on 16 vCPUs (AMD EPYC)."]}